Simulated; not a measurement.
{"formula": "ZrNbAl4", "space_group": "F-43m", "property": "relaxed structure and formation energy", "method": {"name": "r²SCAN", "program": "dft", "known_error": "On alloys and other crystals with few anions or none in our tests, it missed measured formation enthalpies by 0.05 eV per atom and volumes by 1.5% on average. Its competing phases and elements may have used any of our builds. Put on one zero, their energies agreed within 0.13 meV per atom in nine of ten, but about one magnetic run in fifty ended in another state."}, "notes": ["A learned potential took the relaxation's first steps, and DFT finished it. No distortion of lower symmetry was looked for, except any that an order of spins or orbitals brings, so the crystal may be unstable against one.", "The hull is built from a list of measured and predicted phases of these elements, in the same method. Most of those were relaxed by a learned potential and then loosely by DFT, which in a few left the potential's cell as it was.", "In our tests the cohesive energies of 22 transition metals missed by 0.4 eV per atom on average, and a compound carries its elements' errors in proportion.", "The states at the Fermi level are averaged over about 0.1 eV.", "The formation energy is relative to ω-Zr (lower in r²SCAN than its usual form), bcc Nb and fcc Al.", "Our list of phases has no other structure of this formula, so none was compared."], "values": {"formation_energy_eV_per_atom": -0.476, "energy_above_hull_meV_per_atom": 55, "cohesive_energy_eV_per_atom": 4.89, "band_gap_eV": 0.0, "states_at_fermi_level_per_eV_per_atom": 0.34, "unenhanced_sommerfeld_coefficient_mJ_per_K2_per_mol_of_atoms": 0.79, "density_g_per_cm3": 4.86, "volume_Å3_per_atom": 16.64, "magnetic_order": "none", "dimensions_of_bonding": 3, "is_polar": false, "nearest_neighbours_Å": {"Al–Al": 2.6, "Nb–Al": 3.05, "Zr–Al": 3.05}, "neighbours": {"Zr": "12 Al at 3.05 Å and 4 Nb at 3.19 Å", "Nb": "12 Al at 3.05 Å and 4 Zr at 3.19 Å", "Al": "6 Al (3 at 2.60 and 3 at 2.61 Å), 3 Zr at 3.05 Å and 3 Nb at 3.05 Å [icosahedron]"}, "lowest_mixture_of_other_formulas": [{"formula": "ZrAl2", "space_group": "P6_3/mmc", "share_of_atoms": 0.5, "formation_energy_eV_per_atom": -0.607, "structure_is_from": "the Materials Project"}, {"formula": "NbAl3", "space_group": "I4/mmm", "share_of_atoms": 0.4, "formation_energy_eV_per_atom": -0.481, "structure_is_from": "the Materials Project"}, {"formula": "Nb2Al", "space_group": "P4_2/mnm", "share_of_atoms": 0.1, "formation_energy_eV_per_atom": -0.349, "structure_is_from": "the Materials Project"}], "energy_above_that_mixture_meV_per_atom": 55}, "structure": {"cell": {"a": 7.363}, "sites": [["Zr", "4a", 0, 0, 0], ["Nb", "4c", 0.25, 0.25, 0.25], ["Al", "16e", 0.6252, 0.6252, 0.6252]], "relaxed_in": "r²SCAN", "before_relaxation": {"source": "a calculated one from the Alexandria database", "space_group": "F-43m", "cell": {"a": 7.39}, "sites": [["Zr", "4a", 0, 0, 0], ["Nb", "4c", 0.25, 0.25, 0.25], ["Al", "16e", 0.6251, 0.6251, 0.6251]]}}, "notes_on_the_results": {"notes": ["No lower state came from starting with parallel or opposed spins."]}, "run_times": {"relaxation_and_ground_state": ["The learned potential PET-MAD, first guess at the structure, which DFT may not use (6 atoms): 16 s on 4 vCPUs (AMD EPYC).", "r²SCAN single point, 10 runs: from 5 s (6 atoms, 7×7×7 k-mesh, light settings) to 16 s (12 atoms, 256 k-points, spin-polarised, light settings) on 4 vCPUs (AMD EPYC), summing to 82 s.", "r²SCAN relaxation (6 atoms, 7×7×7 k-mesh, 4 steps): 7 s on 4 vCPUs (AMD EPYC).", "r²SCAN single point with band energies (6 atoms, 432 k-points, bands at 96 k-points): 9 s on 4 vCPUs (AMD EPYC).", "Together these used 7.6 vCPU-minutes."]}}